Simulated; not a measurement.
{"material": "amorphous Fe₇₇B₁₂Zr₁₁", "nominal_atomic_percent": {"B": 12.0, "Fe": 77.0, "Zr": 11.0}, "how_its_cells_were_made": "The learned potential PET-OMat-S 1.0 cooled 4 melts of about 100 atoms (starting temperature 2900 to 3300 K) at 80 to 90 K/ps, with its pressure corrected to DFT's, to 45% of their starting temperature, and then to 300 K in a few ps. VASP, in r²SCAN at one k-point, with collinear spin from a ferromagnetic start, then relaxed each glass's atoms and volume at 0 K. So fast a quench leaves more disorder than a real glass has, and the composition may really crystallise or unmix.", "cell": "Number 1 of 4. One cell's values scatter about the glass's.", "atoms_in_the_cell": {"B": 12, "Fe": 77, "Zr": 11}, "structure": {"method": "A learned potential's quench, relaxed in r²SCAN by VASP.", "cubic_cell_side_angstrom": 10.705, "positions_angstrom": {"B": [[0.84, 1.64, 3.31], [1.72, 4.62, 7.54], [6.65, 9.09, 2.86], [8.25, 3.03, 9.99], [7.74, 9.91, 6.65], [7.29, 5.59, 1.02], [8.15, 5.69, 6.69], [0.33, 4.12, 5.1], [8.28, 2.14, 5.99], [10.45, 6.76, 2.03], [5.06, 6.14, 3.07], [0.64, 1.62, 7.35]], "Fe": [[10.43, 1.86, 5.22], [8.47, 3.04, 1.4], [6.78, 7.25, 2.02], [2.71, 1.07, 8.34], [1.61, 3.04, 8.74], [1.78, 9.56, 10.34], [3.18, 8.62, 1.47], [0.28, 7.46, 0.1], [8.86, 5.01, 10.38], [7.94, 2.59, 3.87], [5.61, 2.56, 2.22], [10.36, 2.99, 10.07], [4.44, 7.07, 8.42], [0.24, 5.78, 6.58], [4.0, 3.18, 4.46], [6.03, 6.29, 7.03], [1.78, 2.93, 6.17], [6.5, 0.79, 6.69], [10.53, 4.79, 1.34], [0.44, 10.32, 4.09], [7.5, 10.19, 8.73], [4.82, 8.16, 3.34], [1.8, 0.04, 2.08], [4.06, 1.8, 6.43], [8.83, 7.16, 0.84], [5.91, 1.55, 4.55], [1.34, 7.72, 5.3], [0.35, 0.1, 8.8], [7.91, 7.86, 7.07], [0.31, 2.28, 1.48], [1.86, 3.89, 0.52], [4.14, 7.69, 5.72], [8.72, 5.58, 2.78], [3.85, 4.46, 2.48], [6.56, 9.62, 4.89], [9.22, 0.9, 10.35], [2.93, 6.72, 3.47], [4.36, 10.25, 5.64], [1.61, 1.34, 10.54], [4.6, 5.47, 4.94], [5.29, 4.95, 8.97], [7.26, 0.41, 2.74], [5.37, 2.7, 8.3], [0.31, 5.9, 3.81], [6.55, 3.98, 0.06], [3.75, 0.22, 0.21], [8.95, 4.53, 5.05], [2.88, 2.19, 2.06], [0.62, 7.83, 8.36], [9.33, 6.49, 8.4], [2.72, 9.27, 4.13], [2.54, 1.22, 4.39], [2.4, 6.54, 7.35], [1.57, 0.22, 6.21], [1.05, 8.29, 2.59], [7.52, 4.63, 8.5], [5.78, 8.93, 7.31], [8.02, 9.52, 0.86], [2.46, 7.32, 9.88], [9.46, 8.93, 9.54], [1.66, 3.84, 3.31], [4.42, 8.98, 9.79], [1.83, 6.12, 1.39], [6.43, 4.62, 2.82], [5.65, 9.14, 1.01], [0.59, 5.35, 9.47], [10.45, 9.91, 1.01], [9.58, 0.86, 2.67], [8.5, 0.33, 4.94], [3.79, 4.24, 7.07], [9.24, 0.8, 7.32], [10.07, 3.39, 3.33], [2.94, 5.1, 9.29], [2.25, 5.17, 5.31], [5.08, 0.34, 8.59], [7.58, 2.09, 8.36], [9.43, 6.9, 5.37]], "Zr": [[6.89, 6.79, 4.65], [9.8, 3.62, 7.48], [6.56, 1.08, 0.14], [2.82, 9.2, 7.67], [10.11, 9.24, 6.51], [9.1, 8.61, 3.29], [6.45, 3.78, 6.08], [6.94, 7.38, 9.68], [4.57, 0.07, 2.84], [4.04, 2.85, 10.41], [4.61, 6.28, 0.67]]}}, "density": {"method": "The volume that VASP's r²SCAN gave after the learned potential's quench.", "known_error": "Against 31 measured amorphous metals it was 3% high on average, and its root-mean-square error in a change was 9%.", "g_per_cm3": 7.35}}